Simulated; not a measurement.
{"series": "Loss of CH2tBu from MMe2(CH2tBu) as a radical, in the gas", "what_changes": "the central atom, M", "about": "These values are gathered from the members' own records, and the series may have further members that aren't given here. A pair of members is compared in the methods that have both. The methods disagree on it if two put it in opposite orders, each by more than any stated margin, and it's otherwise too close to tell if one is within that margin. Signs are counted likewise. A percentage is null where the mean size is within the margin. Agreement between methods doesn't show that they're right.", "quantities": [{"quantity": "the reaction's enthalpy at 298 K, in kJ/mol", "methods_and_checks": ["Single points, in Gaussian bases, on PBE0-D3(BJ) structures, with shared vibrational and spin–orbit terms. CCSD(T) is in a triple-zeta basis, with MP2's correction to quadruple zeta. A member may never have been made. The check that follows covers only the members that are marked as within it. On 36 measured main-group bond enthalpies (nearly all to H, halogens or alkyls, and none of them to Ga or In), ωB97M-V is off by a mean of 10 kJ/mol (3.1%), and passes the marks that were set beforehand."], "members": [{"member": "BMe2(CH2tBu)", "ωB97M-V": 422.7, "PBE0-D3(BJ)": 400.2, "r²SCAN-D4": 379.2, "ωB97M(2)": 421.0, "CCSD(T)": 414.3}, {"member": "AlMe2(CH2tBu)", "ωB97M-V": 341.3, "PBE0-D3(BJ)": 314.0, "r²SCAN-D4": 301.6, "ωB97M(2)": 336.8, "CCSD(T)": 330.7}, {"member": "GaMe2(CH2tBu)", "ωB97M-V": 305.5, "PBE0-D3(BJ)": 292.3, "r²SCAN-D4": 278.1, "ωB97M(2)": 310.6, "CCSD(T)": 310.5}, {"member": "InMe2(CH2tBu)", "ωB97M-V": 259.7, "PBE0-D3(BJ)": 243.4, "r²SCAN-D4": 226.4, "ωB97M(2)": 261.5, "CCSD(T)": 259.3}], "agreement": {"margin": 4.0, "all methods": {"on_each_member's_sign": {"agree": 4, "disagree": 0}, "on_each_pair's_order": {"agree": 6, "disagree": 0}}, "PBE0-D3(BJ) against ωB97M-V": {"on_each_member's_sign": {"agree": 4, "disagree": 0}, "on_each_pair's_order": {"agree": 6, "disagree": 0}, "mean_difference": -19.8, "mean_absolute_difference_as_percent_of_the_mean_size": 6.0, "mean_absolute_difference_in_changes_between_members_as_percent_of_their_mean_size": 9.2}, "r²SCAN-D4 against ωB97M-V": {"on_each_member's_sign": {"agree": 4, "disagree": 0}, "on_each_pair's_order": {"agree": 6, "disagree": 0}, "mean_difference": -36.0, "mean_absolute_difference_as_percent_of_the_mean_size": 10.8, "mean_absolute_difference_in_changes_between_members_as_percent_of_their_mean_size": 10.4}, "ωB97M(2) against ωB97M-V": {"on_each_member's_sign": {"agree": 4, "disagree": 0}, "on_each_pair's_order": {"agree": 6, "disagree": 0}, "mean_difference": 0.175, "mean_absolute_difference_as_percent_of_the_mean_size": 1.0, "mean_absolute_difference_in_changes_between_members_as_percent_of_their_mean_size": 6.2}, "CCSD(T) against ωB97M-V": {"on_each_member's_sign": {"agree": 4, "disagree": 0}, "on_each_pair's_order": {"agree": 6, "disagree": 0}, "mean_difference": -3.6, "mean_absolute_difference_as_percent_of_the_mean_size": 1.8, "mean_absolute_difference_in_changes_between_members_as_percent_of_their_mean_size": 10.4}}}, {"quantity": "the length of the bond that breaks, in Å", "methods_and_checks": ["Relaxed in PBE0-D3(BJ), in the DFT code. On 33 measured gas-phase bond lengths, PBE0-D3(BJ) is off by a mean of 0.009 Å (0.5%), and passes the marks that were set beforehand."], "members": [{"member": "BMe2(CH2tBu)", "PBE0-D3(BJ)": 1.574}, {"member": "AlMe2(CH2tBu)", "PBE0-D3(BJ)": 1.968}, {"member": "GaMe2(CH2tBu)", "PBE0-D3(BJ)": 1.973}, {"member": "InMe2(CH2tBu)", "PBE0-D3(BJ)": 2.178}]}]}